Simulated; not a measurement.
{"formula": "NiSi", "space_group": "Pnma", "property": "the elastic constants, and the bulk, shear and Young's moduli", "method": {"name": "small strains, starting from the crystal as relaxed in rVV10", "program": "VASP 6.6.1", "run_in": "rVV10", "as_run": ["VASP strained the relaxed crystal, in rVV10."], "in_general": "The cell is strained slightly along each independent direction, its atoms are relaxed, and the elastic constants are read from the stresses, in the ground state's own method and magnetic order. The moduli are Hill's means for a dense polycrystal at 0 K. They say how a perfect crystal gives at first, and nothing of when it yields or breaks. Our DFT code, VASP or ABINIT gives the forces and stresses, and our own scripts fit the constants to them. Outside our DFT code they also relax the atoms, and they correct VASP's stress for its cutoff."}, "notes": ["VASP strained the relaxed crystal, in rVV10."], "structure": {"cell": {"a": 5.201, "b": 3.378, "c": 5.673}, "sites": [["Ni", "4c", 0.0075, 0.25, 0.189], ["Si", "4c", 0.1795, 0.25, 0.582]], "relaxed_in": "rVV10", "starting_structure": "a measured one from the Crystallography Open Database"}, "values": {"bulk_modulus_in_GPa": 158, "shear_modulus_in_GPa": 78, "Young's_modulus_in_GPa": 201}, "notes_on_the_results": {"notes": ["Elastic constants in GPa (atoms relaxed under strains of about 2%, x along a and y in the plane of a and b): C₁₁ = 258, C₁₂ = 149, C₁₃ = 90.1, C₂₂ = 203, C₂₃ = 131, C₃₃ = 222, C₄₄ = 98.6, C₅₅ = 123, C₆₆ = 118.", "A polycrystal, by Hill's mean: bulk modulus 158 GPa, shear modulus 78.1 GPa, Young's modulus 201 GPa, Poisson's ratio 0.29."]}, "run_times": {"this_calculation": ["The learned potential PET-OMat, finite-difference Hessian to precondition DFT's relaxation, 6 runs (8 atoms): 9 to 10 s each on 4 vCPUs (Intel Xeon), summing to 57 s.", "VASP, rVV10 relaxation in a fixed cell for the elastic constants, 6 runs (8 atoms, 3,120 k-points): from 31 min (3 steps) to 45 min (4 steps) on 16 vCPUs, summing to 3.7 h.", "Together these used 59 vCPU-hours."]}}